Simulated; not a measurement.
{"formula": "SrZnAsF", "space_group": "P4/nmm", "property": "shifts of the vibrations at Γ with pressure", "method": {"name": "harmonic modes at Γ, from force constants by perturbation theory in r²SCAN, in cells with 2% less and more volume, with the shape and atoms relaxed", "program": "The DFT code, with our own scripts for the modes and their slopes", "known_error": "In our tests on 14 insulators without moments, half of 62 measured slopes, all under 10 cm⁻¹ per GPa, were met within 0.4, and nine in ten within 1.1."}, "notes": ["A Grüneisen parameter is −d ln ν/d ln V, and a slope is that times the frequency over the bulk modulus, both at zero pressure and 0 K.", "In our tests, two codes' Grüneisen parameters differed by up to 0.15 for lines above 170 cm⁻¹, and mostly by up to 0.4 for those from 90 to 150, and none under 90 was compared. For a line near 90 cm⁻¹ that pressure softens fast, they were −5.9 and −4.4.", "Polar modes are taken at their transverse frequencies."], "structure": {"origin_choice": 2, "cell": {"a": 4.099, "c": 9.124}, "sites": [["Sr", "2c", 0.25, 0.25, 0.3468], ["Zn", "2a", 0.75, 0.25, 0], ["As", "2c", 0.25, 0.25, 0.8318], ["F", "2b", 0.75, 0.25, 0.5]], "relaxed_in": "r²SCAN", "starting_structure": "a calculated one from the Materials Project"}, "values": {"highest_mode_slope_cm-1_per_GPa": 6.3, "highest_mode_gruneisen_parameter": 1.26, "least_gruneisen_parameter_of_modes_from_50_cm-1": 0.8, "modes": [{"frequency_cm-1": 73, "symmetry": "Eu", "allowed_in": "infrared", "gruneisen_parameter": 3.4, "slope_cm-1_per_GPa": 4.1, "kinetic_energy_and_motion": "Sr 45%, Zn 36%"}, {"frequency_cm-1": 86, "symmetry": "Eg", "allowed_in": "Raman", "gruneisen_parameter": 0.8, "slope_cm-1_per_GPa": 1.1, "kinetic_energy_and_motion": "As 51%, Zn 27%, Sr 22%"}, {"frequency_cm-1": 95, "symmetry": "A2u", "allowed_in": "infrared", "gruneisen_parameter": 2.3, "slope_cm-1_per_GPa": 3.7, "kinetic_energy_and_motion": "Sr 55%, As 28%"}, {"frequency_cm-1": 118, "symmetry": "Eg", "allowed_in": "Raman", "gruneisen_parameter": 1.7, "slope_cm-1_per_GPa": 3.3, "kinetic_energy_and_motion": "Sr 74%, Zn 16%"}, {"frequency_cm-1": 128, "symmetry": "B1g", "allowed_in": "Raman", "gruneisen_parameter": 1.4, "slope_cm-1_per_GPa": 3.1, "kinetic_energy_and_motion": "Zn 100%; stretches Zn–As"}, {"frequency_cm-1": 150, "symmetry": "Eu", "allowed_in": "infrared", "gruneisen_parameter": 1.9, "slope_cm-1_per_GPa": 4.8, "kinetic_energy_and_motion": "As 59%, Zn 38%; stretches Zn–As"}, {"frequency_cm-1": 165, "symmetry": "A1g", "allowed_in": "Raman", "gruneisen_parameter": 1.0, "slope_cm-1_per_GPa": 2.8, "kinetic_energy_and_motion": "Sr 80%, As 20%"}, {"frequency_cm-1": 179, "symmetry": "Eg", "allowed_in": "Raman", "gruneisen_parameter": 1.7, "slope_cm-1_per_GPa": 5.1, "kinetic_energy_and_motion": "Zn 57%, As 41%; stretches Zn–As"}, {"frequency_cm-1": 194, "symmetry": "A1g", "allowed_in": "Raman", "gruneisen_parameter": 0.95, "slope_cm-1_per_GPa": 3.1, "kinetic_energy_and_motion": "As 80%, Sr 20%; stretches Zn–As"}, {"frequency_cm-1": 215, "symmetry": "A2u", "allowed_in": "infrared", "gruneisen_parameter": 1.06, "slope_cm-1_per_GPa": 3.8, "kinetic_energy_and_motion": "Zn 51%, As 29%, F 19%; stretches Zn–As"}, {"frequency_cm-1": 228, "symmetry": "B1g", "allowed_in": "Raman", "gruneisen_parameter": 1.55, "slope_cm-1_per_GPa": 6.0, "kinetic_energy_and_motion": "F 100%; stretches Sr–F"}, {"frequency_cm-1": 230, "symmetry": "Eu", "allowed_in": "infrared", "gruneisen_parameter": 1.72, "slope_cm-1_per_GPa": 6.7, "kinetic_energy_and_motion": "F 83%, Sr 17%; stretches Sr–F"}, {"frequency_cm-1": 291, "symmetry": "A2u", "allowed_in": "infrared", "gruneisen_parameter": 1.1, "slope_cm-1_per_GPa": 5.4, "kinetic_energy_and_motion": "F 70%; stretches Sr–F"}, {"frequency_cm-1": 296, "symmetry": "Eg", "allowed_in": "Raman", "gruneisen_parameter": 1.26, "slope_cm-1_per_GPa": 6.3, "kinetic_energy_and_motion": "F 98%; stretches Sr–F"}], "bulk_modulus_GPa": 59, "percent_change_of_axes_for_1_percent_of_volume": {"a": 0.27, "c": 0.46}}, "ground_state": {"method": "r²SCAN", "program": "dft", "energy_above_hull_meV_per_atom": 0, "magnetic_order": "none"}, "notes_on_the_results": {"notes": ["A separate calculation of its harmonic spectrum, by frozen waves, found no imaginary mode at its own wavevectors.", "The remaining notes are on the crystal's structure and ground state.", "At its size, the gap in r²SCAN is typically 20 to 40% too narrow, by our tests, and can be under half the real one."]}, "run_times": {"this_property": ["r²SCAN relaxation in a fixed cell, 5 runs (8 atoms, 256 k-points): from 12 s (1 step) to 19 s (3 steps) on 4 vCPUs, summing to 77 s.", "r²SCAN DFPT Γ-point phonons with their ground state, 3 runs (8 atoms, 144 k-points): 10 to 35 s each on 16 vCPUs, summing to 74 s.", "Together these used 25 vCPU-minutes."]}}